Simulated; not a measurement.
{"formula": "HgCd2Se3", "space_group": "Cc", "property": "pair of antisites", "of": {"defect": "Cd and Hg on each other's sites", "charge": 0}, "method": {"name": "r²SCAN+rVV10 supercell, relaxed in a fixed cell", "program": "dft", "known_error": "It wasn't checked against measurement; in our tests larger cells changed it by up to 0.52 eV, and may change it by more where the two atoms aren't neighbours or leave their sites."}, "notes": ["Two nearby atoms of unlike elements, from among Cd and Hg, were exchanged in a supercell of 60 atoms that repeats every 12.2 Å, and all atoms were relaxed in the fixed cell.", "Only the neutral defect was calculated, though in a crystal with a gap a charged one may cost less.", "An element's sites are numbered in the order in which the structure lists them.", "The values leave out spin–orbit coupling.", "The remaining notes are on the crystal's structure and ground state.", "With spin–orbit coupling a gap in r²SCAN+rVV10 is usually too narrow, so it needn't be nearer the real one than the gap without."], "caution": "The crystal's structure or ground state is in some doubt; see the notes after the results.", "structure": {"cell": {"a": 7.488, "b": 12.97, "c": 7.495, "beta": 109.52}, "sites": [["Hg", "4a", 0, 0.0839, 0], ["Cd", "4a", 0.0005, 0.25, 0.5007], ["Cd", "4a", 0.4986, 0.083, 0.5007], ["Se", "4a", 0.3732, 0.4159, 0.1234], ["Se", "4a", 0.3744, 0.2486, 0.627], ["Se", "4a", 0.3773, 0.0836, 0.127]], "relaxed_in": "r²SCAN+rVV10", "starting_structure": "a calculated one from the Alexandria database"}, "values": {"energy_to_exchange_two_nearby_atoms_eV": -0.01}, "ground_state": {"method": "r²SCAN+rVV10", "program": "dft", "energy_above_hull_meV_per_atom": 12, "magnetic_order": "none"}, "notes_on_the_results": {"notes": ["The cheapest pair is Cd1–Hg (4.32 Å), whose exchange takes −0.01 eV. Since that is below zero, the crystal is lower with some atoms exchanged than in this order.", "The mean distance to the atoms that were nearest to each site goes from 2.64 to 2.66 Å with Hg on Cd1's site (4 Se) and from 2.66 to 2.64 Å with Cd on Hg's site (4 Se).", "The crystal's gap in r²SCAN+rVV10 is 0.43 eV, and the swap leaves no level deep in it, and no free electrons or holes.", "A learned potential (PET-OMat) gave DFT its first guesses, and found no other low minimum by pushing the atoms around this pair, leaving aside any in which it goes back. Also relaxed: Cd2–Hg (4.31 Å), at the same energy; Cd2–Hg (4.33 Å), at the same energy; Cd1–Hg (4.33 Å), at the same energy.", "The remaining notes are on the crystal's structure and ground state.", "In r²SCAN+rVV10, a gap as narrow as this crystal's is often half the real one, or less."]}, "run_times": {"this_property": ["The learned potential PET-OMat, relaxations of a supercell with an antisite pair (60 atoms, 4 defect positions): 21 s on 16 vCPUs (AMD EPYC).", "r²SCAN+rVV10 relaxation in a fixed cell, 4 runs (60 atoms, 6 k-points, 3 steps): 49 to 69 s each on 16 vCPUs (Intel Xeon), summing to 3.9 min.", "r²SCAN+rVV10 relaxation in a fixed cell (60 atoms, 6 k-points, 4 steps): 5 s on one H100 GPU.", "r²SCAN+rVV10 single point, 7 runs: from 19 s (12 atoms, 120 k-points) to 3.3 min (60 atoms, 24 k-points) on 16 vCPUs, summing to 12 min.", "r²SCAN+rVV10 single point, 4 runs (60 atoms, 6 k-points, spin-polarised): 5 s each on one H100 GPU, summing to 20 s.", "r²SCAN+rVV10 single point, 3 runs: from 14 s (12 atoms, 30 k-points) to 4.3 min (60 atoms, 6 k-points, spin-polarised) on 4 vCPUs (Intel Xeon 6975P-C), summing to 8.1 min.", "Together these used 4.9 vCPU-hours and 25 s of an H100.", "Its runs, timed or not, include those on the perfect crystal."]}}